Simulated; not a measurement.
{"material": "amorphous SiO₂/largely crystalline HfO₂ with an oxide layer of 75% Zr and 25% Ce", "family": "dipole layers between amorphous silica and largely crystalline hafnia", "design": {"dopant": "Ce", "codopant": "Zr", "share": 75}, "added_cations_1e14_per_cm2": {"Ce": 1.81, "Zr": 5.44}, "method": "Learned potentials made this structure. NEP89 quenched the two films, and PET-MAD relaxed them, and then, with every mass set to 25 u, melted the middle of the stack at 5000 K, held it at 3200 K for 4.5 ps, cooled it to 1400 K in 9 ps and then to 100 K, and relaxed it. r²SCAN at 500 eV (PAW, Γ point, dipole correction) then relaxed it for up to 12 steps, towards 0.12 eV/Å. Atoms tagged 0 stayed where the potentials put them, and those tagged 2 moved as one body. The undoped stacks' and crystalline oxides' values were calculated beforehand in the DFT code, with the same PAW files. A threshold shift is the vacuum step of a blank, which is the same stack with a layer of HfO₂, less this stack's.", "check_against_measurements": "This method missed its check: for six elements, differences between mean shifts were 0.32 V off, where 0.25 was allowed and predicting no change gives 0.44. That supports a large change's direction, and not its size. The other quantities are unchecked. No measured shift was compared for Ce. No measured shift was compared for Zr.", "limits": "There is no silicon channel, gate metal or fixed charge, and the layer was put at the interface by hand. The potentials have no explicit long-range electrostatics. PET-MAD's energies favour large dipoles more than r²SCAN's do, so it probably exaggerates differences between layers. The slab's free faces can set its gap. The melt's height is fixed by an assumed volume for each oxide, which the added thickness mostly repeats.", "note": "This is one small glass. Its step scatters from glass to glass by 0.6 to 1.2 V, depending on the layer, so only the mean of many is a prediction. A state's shares are as the DFT code divides it among the atoms, and another division would give other shares.", "zero_of_the_shifts": "The blank only adds HfO₂ to HfO₂, which should shift nothing, yet its vacuum step lies 0.26 ± 0.05 V from that of the stack with no layer, for an unknown cause. So the zero of these shifts is unsure by about that much, and those from the blank were mostly more negative than the measured ones.", "threshold_shift_of_all_cells_V": {"mean": -0.289, "standard_error": 0.06, "cells": 124, "mean_from_the_stack_with_no_layer": -0.02}, "r2SCAN": {"vacuum_step_hafnia_less_silica_eV": -1.058, "slab_gap_eV": 1.288, "highest_filled_state_shares": {"O": 0.95, "Si": 0.0, "Hf": 0.05, "Zr": 0.0, "Ce": 0.0}, "lowest_empty_state_shares": {"O": 0.04, "Si": 0.0, "Hf": 0.0, "Zr": 0.0, "Ce": 0.96}, "threshold_shift_V": -0.404, "largest_force_left_eV_per_angstrom": 0.112, "dopants": {"Ce": {"effective_coordination_number": 4.49, "oxygen_bond_angstrom": 2.198, "share_of_its_oxygens_on_Si": 0.7, "share_of_its_oxygens_on_Hf": 0.3}, "Zr": {"effective_coordination_number": 5.67, "oxygen_bond_angstrom": 2.098, "share_of_its_oxygens_on_Si": 0.21, "share_of_its_oxygens_on_Hf": 0.62}}, "Si_O_Si_bridges": 42, "oxygens_on_one_Si": 12, "O_O_bonds": 0}, "structure_from_the_learned_potentials": {"cell_angstrom": [10.5, 10.5, 29.0], "elements": "O Si O O O O O O O O O O O Si Si Si O O Si Si O O O O Si Si O Si Si O Si O Si O O O O Si O Si Si O O O Si O O O O O Si O O O O O O O Si O Si O Si O O Si Si Si Si O O O Hf O O Hf Hf O O O O O O O O O O O O Hf O O O Hf O Hf O O O O O O Hf O Hf O O Hf Hf Hf O O Hf O O O Hf Hf O O O O Hf O Hf Hf O Hf O Hf O Hf O O Hf Hf O O O Hf O O O Hf O O O O Zr Zr O Zr O Zr O O Ce Ce Zr O O O O O O O O Zr", "tags": "011001110001000011001101111100011001001110000010100101100001111000110011111211222221112122211112112122211122112122221122112121221122211222111212111111111111111111111111", "positions_angstrom": [[9.02, 7.674, 5.927], [8.522, 7.283, 11.99], [0.762, 8.225, 15.996], [6.569, 7.898, 8.536], [5.704, 0.952, 7.578], [1.576, 9.147, 12.731], [7.036, 6.687, 12.396], [2.686, 1.448, 9.881], [7.184, 9.766, 5.989], [5.627, 4.313, 5.361], [6.888, 3.154, 7.245], [9.942, 4.531, 9.906], [9.786, 10.264, 5.886], [10.114, 6.482, 6.265], [3.222, 9.884, 6.207], [6.782, 3.162, 5.617], [9.038, 8.076, 13.294], [2.164, 0.059, 14.94], [4.653, 4.762, 6.626], [9.652, 3.538, 5.901], [5.63, 6.089, 10.219], [1.7, 9.425, 9.522], [3.261, 10.345, 7.759], [5.863, 2.73, 9.605], [5.919, 5.679, 11.758], [1.941, 7.813, 9.637], [3.07, 7.765, 10.84], [1.596, 0.141, 13.433], [9.175, 4.836, 8.523], [6.327, 1.685, 5.126], [5.993, 0.391, 6.054], [7.037, 10.072, 10.008], [7.254, 10.02, 16.446], [0.166, 2.249, 5.76], [3.303, 5.57, 6.202], [2.244, 6.795, 13.193], [5.41, 5.811, 7.592], [2.508, 6.942, 6.619], [4.661, 0.176, 11.086], [5.901, 2.812, 11.216], [7.738, 8.81, 9.268], [2.224, 7.022, 8.211], [3.272, 8.268, 6.126], [9.987, 6.098, 7.857], [8.67, 9.215, 6.417], [1.891, 0.118, 5.585], [8.447, 7.947, 10.492], [4.352, 3.371, 7.463], [6.721, 1.541, 11.772], [10.084, 5.055, 5.454], [0.534, 0.724, 6.289], [0.745, 6.907, 10.272], [1.067, 7.062, 5.907], [2.526, 1.086, 12.496], [6.536, 4.169, 11.761], [8.748, 9.251, 8.039], [8.274, 3.358, 5.045], [9.363, 3.619, 7.484], [5.638, 2.512, 8.051], [1.444, 4.857, 14.612], [6.282, 0.002, 11.392], [4.591, 5.738, 12.63], [0.272, 5.487, 10.928], [4.597, 10.316, 5.486], [0.81, 0.624, 7.918], [6.348, 6.304, 8.792], [3.528, 1.319, 11.283], [2.83, 8.104, 12.413], [2.168, 0.381, 8.808], [7.698, 5.417, 8.787], [6.622, 9.502, 12.586], [1.447, 4.65, 11.632], [8.358, 4.48, 16.291], [3.838, 8.162, 16.076], [8.82, 1.314, 19.452], [1.973, 0.788, 23.522], [1.939, 9.848, 19.697], [5.724, 5.995, 18.034], [3.722, 7.186, 23.954], [3.722, 9.993, 23.894], [7.221, 9.995, 23.902], [7.224, 1.937, 23.953], [3.723, 4.744, 23.9], [5.397, 1.301, 19.502], [7.192, 3.546, 20.204], [3.712, 3.585, 20.316], [8.963, 4.79, 21.946], [0.127, 6.071, 19.575], [8.971, 7.512, 22.138], [8.972, 0.79, 23.524], [5.471, 10.038, 21.941], [0.137, 0.809, 13.53], [3.875, 5.242, 16.526], [5.418, 9.825, 19.7], [0.258, 8.908, 20.391], [1.973, 6.038, 23.527], [8.979, 3.48, 18.157], [1.742, 5.791, 17.575], [8.962, 10.039, 21.94], [7.236, 8.932, 20.162], [7.22, 4.746, 23.908], [5.472, 4.79, 21.945], [5.474, 0.789, 23.526], [6.686, 5.115, 15.488], [5.446, 4.912, 19.785], [3.701, 9.056, 20.376], [3.722, 1.934, 23.952], [0.223, 3.375, 22.426], [8.898, 4.895, 19.76], [0.053, 7.037, 17.631], [1.97, 4.786, 21.944], [9.089, 8.347, 18.328], [3.724, 8.624, 22.423], [1.973, 2.26, 22.135], [5.473, 7.511, 22.141], [1.97, 10.035, 21.939], [3.825, 6.88, 17.739], [7.115, 2.178, 18.571], [0.22, 9.994, 23.892], [0.223, 7.186, 23.952], [3.593, 2.531, 16.744], [0.273, 0.036, 18.436], [0.223, 8.623, 22.422], [0.138, 3.572, 20.284], [7.223, 3.38, 22.429], [9.145, 9.837, 19.665], [7.224, 7.188, 23.955], [3.723, 3.375, 22.426], [7.22, 6.127, 20.078], [2.456, 9.439, 16.556], [0.224, 1.935, 23.951], [8.971, 6.04, 23.53], [5.475, 2.262, 22.14], [5.272, 8.332, 18.406], [7.158, 7.432, 18.43], [5.474, 6.039, 23.53], [8.973, 2.263, 22.138], [0.221, 4.744, 23.897], [6.071, 10.298, 15.344], [1.86, 4.961, 19.764], [1.926, 1.38, 19.724], [1.972, 7.509, 22.137], [9.098, 3.336, 14.85], [7.222, 8.629, 22.426], [7.239, 8.364, 16.406], [3.819, 3.674, 14.524], [8.567, 5.922, 17.925], [3.616, 6.036, 19.627], [2.188, 4.016, 16.315], [5.249, 3.813, 16.063], [9.635, 6.032, 12.018], [0.207, 2.085, 18.674], [4.128, 8.655, 13.164], [3.623, 2.12, 18.723], [4.292, 2.739, 11.628], [1.901, 3.485, 18.389], [5.846, 8.468, 14.33], [0.228, 7.004, 14.252], [2.861, 4.771, 13.126], [2.005, 8.247, 18.252], [0.591, 2.317, 16.57], [3.325, 0.031, 18.09], [7.03, 2.771, 16.629], [8.625, 0.253, 15.97], [5.352, 3.494, 18.305], [6.961, 0.064, 17.973], [9.855, 5.994, 15.904], [9.832, 1.589, 15.167]]}, "structure_after_r2SCAN": {"cell_angstrom": [10.5, 10.5, 29.0], "elements": "O Si O O O O O O O O O O O Si Si Si O O Si Si O O O O Si Si O Si Si O Si O Si O O O O Si O Si Si O O O Si O O O O O Si O O O O O O O Si O Si O Si O O Si Si Si Si O O O Hf O O Hf Hf O O O O O O O O O O O O Hf O O O Hf O Hf O O O O O O Hf O Hf O O Hf Hf Hf O O Hf O O O Hf Hf O O O O Hf O Hf Hf O Hf O Hf O Hf O O Hf Hf O O O Hf O O O Hf O O O O Zr Zr O Zr O Zr O O Ce Ce Zr O O O O O O O O Zr", "tags": "011001110001000011001101111100011001001110000010100101100001111000110011111211222221112122211112112122211122112122221122112121221122211222111212111111111111111111111111", "positions_angstrom": [[9.02, 7.674, 5.927], [8.579, 7.272, 11.904], [0.365, 8.125, 15.788], [6.569, 7.898, 8.536], [5.704, 0.952, 7.578], [1.341, 9.13, 12.571], [7.141, 6.634, 12.322], [2.62, 1.481, 9.863], [7.184, 9.766, 5.989], [5.627, 4.313, 5.361], [6.888, 3.154, 7.245], [9.972, 4.51, 9.879], [9.786, 10.264, 5.886], [10.114, 6.482, 6.265], [3.222, 9.884, 6.207], [6.782, 3.162, 5.617], [9.107, 8.043, 13.209], [1.347, 0.194, 14.789], [4.653, 4.762, 6.626], [9.652, 3.538, 5.901], [5.617, 6.091, 10.209], [1.7, 9.437, 9.518], [3.261, 10.345, 7.759], [5.853, 2.742, 9.606], [5.927, 5.724, 11.753], [1.919, 7.827, 9.609], [3.015, 7.75, 10.832], [1.233, 0.166, 13.148], [9.175, 4.836, 8.523], [6.327, 1.685, 5.126], [5.993, 0.391, 6.054], [7.016, 10.087, 9.973], [7.061, 10.048, 16.159], [0.166, 2.249, 5.76], [3.303, 5.57, 6.202], [2.206, 6.838, 13.199], [5.41, 5.811, 7.592], [2.508, 6.942, 6.619], [4.589, 0.179, 10.989], [5.817, 2.798, 11.222], [7.728, 8.825, 9.251], [2.224, 7.022, 8.211], [3.272, 8.268, 6.126], [9.987, 6.098, 7.857], [8.67, 9.215, 6.417], [1.891, 0.118, 5.585], [8.478, 7.959, 10.438], [4.352, 3.371, 7.463], [6.617, 1.512, 11.777], [10.084, 5.055, 5.454], [0.534, 0.724, 6.289], [0.684, 6.955, 10.202], [1.067, 7.062, 5.907], [2.446, 1.008, 12.466], [6.394, 4.169, 11.799], [8.748, 9.251, 8.039], [8.274, 3.358, 5.045], [9.363, 3.619, 7.484], [5.638, 2.512, 8.051], [1.377, 4.655, 14.259], [6.197, -0.015, 11.33], [4.651, 6.053, 12.661], [0.337, 5.494, 10.836], [4.597, 10.316, 5.486], [0.81, 0.624, 7.918], [6.348, 6.304, 8.792], [3.449, 1.302, 11.261], [2.671, 8.164, 12.367], [2.168, 0.381, 8.808], [7.698, 5.417, 8.787], [6.474, 9.394, 12.463], [1.605, 4.737, 11.444], [8.165, 4.354, 16.033], [3.369, 8.302, 15.883], [8.438, 1.378, 19.266], [1.559, 0.834, 23.27], [1.514, 9.923, 19.473], [5.321, 5.968, 17.658], [3.308, 7.233, 23.702], [3.308, 10.04, 23.643], [6.807, 10.042, 23.65], [6.81, 1.984, 23.701], [3.308, 4.791, 23.648], [5.012, 1.259, 19.13], [6.799, 3.573, 19.955], [3.314, 3.62, 20.056], [8.548, 4.838, 21.694], [-0.247, 6.095, 19.378], [8.557, 7.559, 21.887], [8.558, 0.837, 23.273], [5.057, 10.086, 21.689], [-0.174, 0.915, 12.967], [3.408, 5.463, 16.034], [5.025, 9.812, 19.466], [-0.165, 8.98, 20.14], [1.559, 6.085, 23.275], [8.63, 3.506, 17.957], [1.5, 5.886, 17.509], [8.547, 10.086, 21.689], [6.841, 8.95, 19.91], [6.806, 4.793, 23.656], [5.057, 4.837, 21.694], [5.06, 0.836, 23.274], [6.585, 5.23, 15.279], [5.058, 4.941, 19.528], [3.288, 9.098, 20.096], [3.308, 1.981, 23.7], [-0.191, 3.422, 22.175], [8.524, 4.912, 19.522], [-0.308, 7.027, 17.488], [1.556, 4.833, 21.692], [8.722, 8.348, 18.098], [3.31, 8.671, 22.172], [1.559, 2.307, 21.883], [5.058, 7.558, 21.889], [1.556, 10.082, 21.688], [3.44, 6.938, 17.457], [6.749, 2.198, 18.331], [-0.194, 10.041, 23.64], [-0.191, 7.233, 23.7], [3.143, 2.814, 16.456], [-0.132, 0.09, 18.172], [-0.191, 8.67, 22.171], [-0.27, 3.615, 20.061], [6.808, 3.427, 22.178], [8.715, 9.896, 19.398], [6.81, 7.235, 23.703], [3.309, 3.422, 22.174], [6.812, 6.149, 19.764], [1.94, 9.506, 16.353], [-0.19, 1.982, 23.7], [8.557, 6.087, 23.278], [5.061, 2.309, 21.889], [4.939, 8.36, 18.115], [6.809, 7.428, 18.126], [5.059, 6.086, 23.279], [8.558, 2.31, 21.887], [-0.193, 4.791, 23.646], [5.83, 10.29, 15.114], [1.532, 5.016, 19.577], [1.556, 1.43, 19.482], [1.558, 7.556, 21.885], [8.836, 3.215, 14.548], [6.808, 8.676, 22.175], [6.991, 8.381, 16.133], [4.155, 3.732, 14.133], [8.244, 5.947, 17.635], [3.303, 6.095, 19.393], [1.674, 4.177, 16.214], [4.997, 4.123, 15.901], [9.691, 6.002, 11.949], [-0.186, 2.136, 18.447], [3.868, 8.91, 13.111], [3.224, 2.18, 18.402], [4.196, 2.729, 11.572], [1.478, 3.541, 18.225], [5.584, 8.407, 14.172], [0.14, 6.791, 14.129], [2.973, 4.822, 13.003], [1.562, 8.336, 18.026], [0.206, 2.428, 16.373], [2.857, 0.143, 17.762], [6.706, 2.857, 16.425], [8.433, 0.222, 15.606], [4.957, 3.509, 18.08], [6.825, 0.082, 17.694], [9.955, 5.614, 15.868], [9.703, 1.515, 14.805]]}, "run_times": ["melt and quench of 2 cells with the learned potential PET-MAD, 64 runs (168 atoms): 2,177 to 7,781 s each on 4 vCPUs (AMD EPYC, Intel Xeon).", "r²SCAN relaxation, 128 runs (168 atoms): 385 to 3,536 s each on 16 vCPUs (AMD EPYC, Intel Xeon).", "HSE06 single point, 4 runs (168 atoms): 550 to 2,776 s each on 16 vCPUs (AMD EPYC, Intel Xeon)."]}